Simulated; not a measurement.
{"formula": "Pd3Pt2Ag", "space_group": "P4/mmm", "property": "surface energy and work function", "of": {"face": "(1 0 0)", "terminations": ["Pt (out of Pt2Ag), with 2 Pd (out of 3 Pd) at 1.39 Å and Pt2Ag at 2.77 Å beneath it as cut", "Pd (out of 3 Pd), with PtAg (out of Pt2Ag) at 1.39 Å and 3 Pd at 2.77 Å beneath it as cut"]}, "method": {"name": "r²SCAN on a slab", "program": "dft", "known_error": "In our r²SCAN tests on four faces of Fe and Ni, work functions were 0.25 to 1.0 eV too low, and Fe's mean surface energy matched measurement; other magnets' are untested."}, "notes": ["The slab was started in the crystal's magnetic order, and no other was tried at the face.", "The surface stress is rough: in our test on one face of a metal, it went from 0.8 to 1.9 N/m with the mesh and the thickness.", "The moments are sizes, for each element's outermost atoms, however deep those lie. Each is within a sphere whose radius is about 0.4 of its atom's shortest bond, so a change in that bond at the face changes the value by that alone.", "The cut isn't flat, but goes round some atoms.", "The slab's two sides differ, so its energy and stress are their means, and any pair of numbers is in the order of the terminations.", "The slab is bare and stoichiometric. A learned potential (PET-OMat) chose its cut and starting positions, from which r²SCAN relaxed it, with its middle held. A reconstruction may have been missed, and no other thickness was tried.", "The values leave out spin–orbit coupling."], "caution": "The crystal's structure or ground state is in some doubt; see the notes after the results.", "values": {"mean_surface_energy_J_per_m2": 1.75, "work_function_eV": [5.14, 4.85], "mean_tensile_surface_stress_averaged_over_directions_N_per_m": 2.1, "outer_atoms_move_out_from_slab_middle_A": [{"Pt": -0.31}, {"Pd": -0.22}], "moment_within_spheres_of_topmost_atoms_μB": [{"Pd": 0.06}, {"Pd": 0.02}], "their_moment_within_spheres_in_the_crystal_μB": [{"Pd": 0.24}, {"Pd": 0.15}]}, "structure": {"cell": {"a": 2.774, "c": 11.987}, "sites": [["Pd", "1a", 0, 0, 0], ["Pd", "2g", 0, 0, 0.3276], ["Pt", "2h", 0.5, 0.5, 0.1632], ["Ag", "1d", 0.5, 0.5, 0.5]], "relaxed_in": "r²SCAN", "starting_structure": "a calculated one from the Alexandria database", "slab": {"atoms": 24, "thickness_A": 11.1, "surface_cell": {"a": 2.77, "b": 11.99, "gamma": 90.0}}}, "ground_state": {"method": "r²SCAN", "program": "dft", "energy_above_hull_meV_per_atom": 20, "magnetic_order": "ferromagnetic", "kind_of_order_is_decided_in_this_method": false}, "notes_on_the_results": {"notes": ["The cut breaks 24.1 Pd–Pt (2.77 to 2.78 Å), 12.0 Pd–Ag (2.85 Å), 9.0 Pd–Pd (2.77 Å), 6.0 Pt–Pt (2.77 Å) and 3.0 Ag–Ag (2.77 Å) bonds per nm², for the two new faces together.", "Another cut of this face gives 1.7 J/m².", "Another cut of this face gives 1.75 J/m².", "The remaining notes are on the crystal's structure and ground state.", "The magnetic order is undecided, since the lowest states are too close to rank with confidence. DFT often gives a metal weak moments that the real one lacks, so this one's may not be real.", "Spin–orbit coupling takes the ground state's largest spin moment from 0.42 to 0.13 μB."]}, "run_times": {"this_property": ["The learned potential PET-OMat, first guess at the structure, which DFT may not use (6 atoms): 9 s on 4 vCPUs (AMD EPYC).", "The learned potential PET-OMat, screening and relaxations of candidate slabs, 3 runs (at most 96 atoms): from 32 s (1 face) to 2.4 min (14 faces) on 16 vCPUs (AMD EPYC), summing to 3.7 min.", "r²SCAN relaxation in a fixed cell, 11 runs (spin-polarised, cell with vacuum): from 13 s (6 atoms, 169 k-points, 3 steps) to 8.7 min (48 atoms, 26 k-points, 5 steps) on 16 vCPUs, summing to 27 min.", "r²SCAN single point, 2 runs (6 atoms, 400 k-points, spin-polarised, cell with vacuum): 70 s to 1.7 min each on 4 vCPUs (Intel Xeon).", "r²SCAN single point, 10 runs: from 16 s (12 atoms, 1,440 k-points) to 6.0 min (48 atoms, 60 k-points, spin-polarised, cell with vacuum) on 16 vCPUs, summing to 20 min.", "Together these used 14 vCPU-hours.", "These runs were for 6 cuts of its faces together."]}}